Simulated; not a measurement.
{"formula": "KNdS2", "space_group": "R-3m", "property": "point defect", "of": {"defect": "Zr on Nd's site"}, "method": {"name": "HSE06 supercell at one k-point, with the atoms held where r²SCAN+rVV10 left them after a search in PBEsol, and corrected for its size", "program": "VASP 6.6.1, with our DFT code for the band gap and the permittivities, and pydefect 0.10.1 for the correction"}, "notes": ["Charges from +1 to −1 were calculated, in a supercell of 48 atoms whose images lie 11.3 Å apart. There, at one mean-value k-point, away from Γ, VASP relaxed ten defect structures with PBEsol, and then, with r²SCAN+rVV10, the best at each charge that the defect held. A relaxation stops, often at its first step in the second functional, once it is predicted to gain under 4 meV more in the first or 8 meV in the second, and that gain is counted. One that runs out of steps may have up to 50 meV left. The size correction (after Kumagai and Oba) uses a static permittivity of 7.2 to 14.5 by axis.", "VASP then ran HSE06 on four of the defect's structures and on the perfect cell, with the atoms held. Those are the states that were stable in r²SCAN or might become so, with any other spin that lay lowest in PBEsol but that neither of the two could hold, and the hybrid hasn't tested any other charge. The valence-band top is the perfect cell's highest level, moved by r²SCAN's step from its k-point to the true top, and the gap of 3.1 eV is HSE06's by our DFT code. The 4f electrons of Nd are held in the core, so any band edge, level or trapping that they would bring is left out.", "Where Zr has a partly filled d or f shell, its levels are less sure, since its structures and spins come from semilocal functionals, and a hybrid too can misplace such a shell.", "Only the nearest neighbours are listed, so longer bonds may be left out.", "The remaining notes are on the crystal's structure and ground state.", "Nd is calculated as trivalent, with its 4f electrons held in the core, so their moment and levels are left out. Its PAW file is pslibrary's, regenerated with an added f projector that was set by agreement with VASP.", "The gap in r²SCAN+rVV10 is usually too narrow, but the 4f levels that are left out, above all Pr's and Tb's, can really lie inside a wide gap, and make the real one narrower still."], "caution": "Some of these results are doubtful; see the notes after them.", "values": {"host_band_gap_eV": 3.13, "stable_charges": [1, 0], "further_charges_may_be_stable": true, "transition_levels": [{"charges": "+1/0", "above_valence_band_eV": 2.81, "below_conduction_band_eV": 0.31}]}, "structure": {"cell": {"a": 4.17, "c": 21.857}, "sites": [["K", "3a", 0, 0, 0], ["Nd", "3b", 0, 0, 0.5], ["S", "6c", 0, 0, 0.237]], "relaxed_in": "r²SCAN+rVV10", "starting_structure": "a measured one from the Crystallography Open Database"}, "ground_state": {"method": "r²SCAN+rVV10", "program": "our DFT code", "energy_above_hull_meV_per_atom": 0, "magnetic_order_without_4f_moments": "none"}, "notes_on_the_results": {"notes": ["As the Fermi level rises through the gap, the defect's charge goes from +1 to 0. (+1/0) lies 2.81 eV above the valence-band top and 0.31 eV below the conduction-band bottom. No negative state was found to be stable in the gap (but no starting structure put a second electron into the first one's distortion).", "Counting from the valence-band top, the study from r²SCAN+rVV10's energies, in the same gap, has (+1/0) at 2.53 eV. That study's energy at a charge of 0 isn't plain r²SCAN's, whose self-interaction tends to spread a carrier. The trapped electron's energy is taken from its orbital, as calculated in the same structure without that carrier.", "At a charge of +1, it has 6 S at 2.63 Å, where Nd had 6 S at 2.86 Å. At a charge of 0, with one unpaired electron and 73% of the atoms' spin on one Zr, it has 6 S at 2.64 to 2.70 Å, where Nd had 6 S at 2.86 Å.", "With self-interaction taken out, the study in r²SCAN traps an electron 0.60 eV from the conduction-band bottom, at a charge of 0. Methods can differ by half an eV or more on such a carrier, even on one structure.", "HSE06 often makes so wide a gap too narrow, by a few tenths of an eV or, in the widest, by over 2 eV, so levels may lie further from one edge or both than is given, and one just inside the true gap may be missed.", "The remaining notes are on the crystal's structure and ground state.", "Learned potentials relaxed some other structures of this formula and put them higher, and DFT didn't calculate them, so one may still be lower."], "on_the_method": {"known_error": "Twenty donors' levels were 0.13 eV from measured ones on average, but the eight deeper than 0.1 eV were 0.3 off and the worst 1.2."}}, "run_times": {"this_property": ["Our DFT code, r²SCAN single point, 2 runs (4 atoms): 9 s (108 k-points) and 13 s (392 k-points) on 4 vCPUs (Intel Xeon).", "Our DFT code, r²SCAN single point with band energies, 3 runs (4 atoms): from 6 s (108 k-points, bands at 8 k-points) to 12 s (196 k-points, bands at 4 k-points) on 4 vCPUs (Intel Xeon), summing to 28 s.", "Our DFT code, HSE06 single point (4 atoms, 108 k-points): 22 s on 16 vCPUs (Intel Xeon).", "Our DFT code, r²SCAN DFPT Γ-point phonons, permittivity and Born charges with their ground state (4 atoms, 108 k-points, 144-point k-mesh for the field's response in a reduced basis, 400-point k-mesh for the sum of the electric susceptibility): 4.4 min on 4 vCPUs (Intel Xeon).", "pydefect, finite-size charge corrections, 19 runs: 2 to 4 s each on 4 vCPUs, summing to 54 s.", "Its runs, timed or not, include those on the perfect crystal, and the semilocal search for the defect's structures."]}}